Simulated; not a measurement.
{"formula": "Cu2Ga", "space_group": "Pnma", "property": "Bader charges", "method": {"name": "r²SCAN, with Bader's analysis of the density", "program": "our DFT code", "known_error": "In our tests on over 100 crystals, our DFT code's and VASP's mean charges of an element differed by 0.01 e in the median, and by about 0.3 e at most, in perchlorates, where our DFT code's match a calculation with all the electrons."}, "notes": ["A Bader charge is not an oxidation state: in a salt it's usually smaller, and in an alloy it also counts how the atoms share the space.", "Our own script averages the atoms' charges, and gives any maximum of the density on a bond between two like atoms of a non-metal or metalloid to those atoms.", "Electrons between the atoms, as in an electride, count as an atom's unless the density has a maximum there."], "values": {"mean_charges_e": {"Cu": -0.09, "Ga": 0.18}, "mean_basin_volumes_Å3": {"Cu": 12.1, "Ga": 13.2}}, "structure": {"cell": {"a": 5.202, "b": 3.679, "c": 7.816}, "sites": [["Cu", "4c", 0.1137, 0.25, 0.2437], ["Cu", "4c", 0.1314, 0.25, 0.5797], ["Ga", "4c", 0.143, 0.25, 0.9083]], "relaxed_in": "r²SCAN", "starting_structure": "a calculated one from the Alexandria database"}, "ground_state": {"method": "r²SCAN", "program": "our DFT code", "energy_above_hull_meV_per_atom": 34, "magnetic_order": "none"}, "run_times": {"this_property": ["Our DFT code, r²SCAN single point with Bader charges (12 atoms, 560 k-points): 1.8 min on 4 vCPUs (Intel Xeon)."]}}